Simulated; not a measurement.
{"material": "AuSn on ZnO(000-1)", "family": "contacts to zinc oxide and gallium oxide", "design": {"semiconductor": "ZnO", "face": "(000-1)", "contact": "AuSn"}, "name": "AuSn on ZnO(000-1)", "semiconductor": "ZnO", "semiconductor_face": "(000-1)", "contact": "AuSn", "contact_structure": "relaxed from COD 1510301", "contact_space_group": "P6_3/mmc", "spin": "none, so any magnetic order is left out", "terminating_element": null, "segregated_element": null, "method": "Periodic cells of alternating semiconductor and contact, each with two interfaces and its own orientation of the contact, which takes the strain. The learned potential PET-MAD chose each cell's endings and arrangement. Our DFT code then relaxed all but the semiconductor's middle in r²SCAN (PAW, 480 eV). A barrier joins r²SCAN's Fermi level to the bulk's HSE06 band edges through the electrostatic potential in that middle, with spin–orbit coupling in the valence edge. It is the named face's, and the interface energy is the mean of that face's and the opposite one's. The interface energy is against the bulk semiconductor and the strained contact, whose strain energy is the learned potential's, at the chemical potentials given, which are in the middle of any range that is left free, and against the pure element for any added atoms. That with no reservoir has each cell at the potentials that favour it least, of those that the two crystals allow. A relaxation has settled once its forces are under 0.12 eV/Å and the next step promises under 0.03 eV, or once they are under 0.35 eV/Å and two steps have gained under 0.03 eV.", "check_against_measurements": {"summary": "This method failed its comparison with measurements on such contacts. Against published electron barriers of 28 contacts on ZnO and β-Ga₂O₃, it was 0.57 eV off (root mean square), and 0.28 eV too low on average. The difference between two contacts was 0.75 eV off, which is worse than the 0.25 eV of predicting none, as it makes barriers vary with the metal far more than measured ones do. Compounds and interface energies are unchecked. That comparison came before the search was made to favour stoichiometric faces, and a rerun of most of its cases was still worse than predicting none. The calculated gaps of ZnO and β-Ga₂O₃ are only 2.50 and 4.19 eV, against a measured 3.35 (as quoted in Allen's thesis, University of Canterbury, 2008) and 4.88 (as quoted by Mock et al., Physical Review B 96, 245205, 2017), so hole barriers are probably too low. So these values are this method's, and aren't known to be a real contact's.", "properties": {}}, "notes": ["on this polar face the barrier is rough, as the potential's slope in the semiconductor's middle is followed in a straight line to the face", "every interface is clean and at 0 K; the search lets the outer 3 to 4 Å of each crystal mix, which for a reactive metal can take up most or all of the contact, as that may be only 11 Å thick", "the search is short and can miss the lowest arrangement, and the barriers have no image lowering or band bending", "the k-mesh is shifted to leave out the zone's centre, so states at a band's very edge aren't sampled; a negative barrier means that the Fermi level lies in the band, and its size is rough", "VASP supplied the band edges' small steps from the k-mesh to the true extrema, and the spin–orbit shift", "in choosing the cells, any more or less O than a stoichiometric face has was priced at whichever end of the semiconductor's range of chemical potentials favours it least", "the search could add or remove outer atoms, so the element that meets the contact needn't be the one that usually ends this face"], "caution": "Some of these results are doubtful; see the notes after them.", "electron_barrier_eV": 0.36, "hole_barrier_eV": 2.14, "hse06_band_gap_eV": 2.5, "interface_energy_J_per_m2": 0.93, "interface_energy_with_no_reservoir_J_per_m2": 1.01, "values_are": "means over the cells", "cells_without_a_result": 0, "barrier_standard_error_eV": 0.22, "barrier_standard_error_is": "from these cells' scatter", "chemical_potentials_against_the_elements_eV": {"Zn": -1.64, "O": -1.64, "Au": -0.19, "Sn": -0.19}, "cells": [{"contact_face": "(0001)", "contact_strains_percent": [-1.6, -1.6], "area_angstrom2": 63.6, "formula": "Au17O63Sn20Zn63", "electron_barrier_eV": 0.14, "hole_barrier_eV": 2.36, "interface_energy_J_per_m2": 0.86, "rough_electron_barrier_at_the_opposite_face_eV": -0.08, "k_mesh": [4, 4, 1], "largest_force_eV_per_angstrom": 0.053, "relaxation_settled": true, "thickest_mixed_layer_angstrom": 0.0, "contact_atoms": 37, "contact_atoms_over_3.6_angstrom_from_the_semiconductors": 24, "structure_from_the_learned_potential": {"lattice_angstrom": [[6.478, 5.61, 0.0], [-8.097, 2.805, 0.0], [0.66, -3.497, 37.458]], "species": ["Sn", "Sn", "Sn", "Sn", "Au", "Au", "Au", "Au", "Au", "Sn", "Sn", "Sn", "Sn", "O", "Zn", "Zn", "Zn", "Zn", "Zn", "Zn", "Zn", "O", "O", "O", "O", "O", "O", "Zn", "Zn", "Zn", "Zn", "Zn", "Zn", "O", "O", "O", "O", "O", "O", "O", "Zn", "Zn", "Zn", "Zn", "Zn", "Zn", "Zn", "Zn", "O", "O", "O", "O", "O", "O", "O", "Zn", "Zn", "Zn", "Zn", "Zn", "Zn", "Zn", "O", "O", "O", "O", "O", "O", "O", "Zn", "Zn", "Zn", "Zn", "Zn", "Zn", "Zn", "O", "O", "O", "O", "O", "O", "O", "Zn", "Zn", "Zn", "Zn", "Zn", "Zn", "Zn", "O", "O", "O", "O", "O", "O", "O", "Zn", "Zn", "Zn", "Zn", "Zn", "Zn", "Zn", "O", "O", "O", "O", "O", "O", "O", "Zn", "Zn", "Zn", "Zn", "Zn", "Zn", "Zn", "O", "O", "O", "O", "O", "O", "O", "Zn", "Zn", "Zn", "Zn", "Zn", "Zn", "Zn", "O", "O", "O", "O", "O", "O", "O", "Sn", "Sn", "Sn", "Sn", "Au", "Au", "Au", "Au", "Sn", "Sn", "Sn", "Sn", "Au", "Au", "Au", "Au", "Sn", "Sn", "Sn", "Sn", "Au", "Au", "Au", "Au"], "cartesian_positions_angstrom": [[-3.075, 5.794, -16.408], [-6.395, 2.949, -16.285], [-2.49, 1.498, -15.932], [1.095, 4.415, -15.983], [0.031, 2.022, -14.947], [-4.086, 3.556, -14.867], [-0.568, 6.205, -14.666], [3.188, 5.355, -13.516], [-3.207, 5.918, -13.553], [-1.562, 3.732, -13.424], [6.114, 5.507, -13.307], [2.233, 2.624, -13.382], [1.415, 7.314, -13.186], [1.66, 6.519, -10.057], [-3.242, 5.64, -10.906], [1.651, 2.79, -10.767], [6.491, 5.649, -10.71], [-1.635, 2.844, -10.85], [-4.879, 2.804, -10.727], [3.249, 5.613, -10.858], [0.002, 5.606, -10.37], [-6.47, 3.744, -10.054], [-1.65, 0.992, -10.154], [3.265, 3.769, -10.138], [0.023, 3.706, -10.113], [-3.267, 3.776, -10.166], [-1.637, 6.554, -10.105], [-3.242, 3.759, -8.163], [3.25, 3.749, -8.152], [-1.657, 6.564, -8.085], [-6.468, 3.745, -8.07], [-1.636, 0.954, -8.152], [0.003, 3.705, -8.086], [-4.841, 2.814, -7.507], [3.265, 5.602, -7.499], [-0.008, 5.612, -7.554], [-1.637, 2.815, -7.527], [6.461, 5.631, -7.522], [1.639, 2.819, -7.507], [-3.25, 5.607, -7.512], [1.659, 6.55, -8.053], [-4.853, 2.81, -5.513], [-3.242, 5.607, -5.522], [-1.626, 2.808, -5.53], [-0.004, 5.611, -5.535], [-0.006, 0.008, -5.522], [1.625, 2.812, -5.513], [3.247, 5.608, -5.509], [-6.478, 3.742, -4.918], [3.243, 3.742, -4.909], [-3.238, 3.743, -4.911], [-1.619, 6.549, -4.925], [-1.619, 0.945, -4.912], [-0.004, 3.745, -4.924], [1.617, 6.544, -4.924], [-6.478, 3.74, -2.929], [3.239, 3.74, -2.929], [-3.239, 3.74, -2.929], [-1.619, 6.545, -2.929], [-1.619, 0.935, -2.929], [0.0, 3.74, -2.929], [1.619, 6.545, -2.929], [-4.858, 2.805, -2.296], [-3.239, 5.61, -2.296], [-1.619, 2.805, -2.296], [0.0, 5.61, -2.296], [0.0, 0.0, -2.296], [1.619, 2.805, -2.296], [3.239, 5.61, -2.296], [-4.858, 2.805, -0.316], [-3.239, 5.61, -0.316], [-1.619, 2.805, -0.316], [0.0, 5.61, -0.316], [0.0, 0.0, -0.316], [1.619, 2.805, -0.316], [3.239, 5.61, -0.316], [-6.478, 3.74, 0.316], [3.239, 3.74, 0.316], [-3.239, 3.74, 0.316], [-1.619, 6.545, 0.316], [-1.619, 0.935, 0.316], [0.0, 3.74, 0.316], [1.619, 6.545, 0.316], [-6.478, 3.74, 2.296], [3.239, 3.74, 2.296], [-3.239, 3.74, 2.296], [-1.619, 6.545, 2.296], [-1.619, 0.935, 2.296], [0.0, 3.74, 2.296], [1.619, 6.545, 2.296], [-4.858, 2.805, 2.929], [-3.239, 5.61, 2.929], [-1.619, 2.805, 2.929], [0.0, 5.61, 2.929], [0.0, 0.0, 2.929], [1.619, 2.805, 2.929], [3.239, 5.61, 2.929], [-4.866, 2.807, 4.899], [-3.249, 5.613, 4.899], [-1.622, 2.788, 4.898], [0.01, 5.61, 4.898], [0.009, -0.001, 4.899], [1.616, 2.791, 4.899], [3.238, 5.605, 4.891], [-6.478, 3.737, 5.575], [3.226, 3.744, 5.551], [-3.238, 3.738, 5.524], [-1.618, 6.539, 5.524], [-1.62, 0.916, 5.55], [-0.003, 3.737, 5.523], [1.631, 6.548, 5.552], [-1.612, 0.862, 7.512], [-0.009, 3.74, 7.481], [-6.477, 3.731, 7.554], [1.672, 6.575, 7.513], [-1.622, 6.526, 7.48], [3.179, 3.758, 7.512], [-3.228, 3.734, 7.481], [-1.614, 8.367, 8.181], [-3.277, 5.62, 8.091], [-4.826, 2.822, 8.183], [-1.615, 2.755, 8.094], [0.035, 5.626, 8.092], [1.582, 2.813, 8.18], [3.24, 5.602, 8.262], [-1.488, 8.24, 10.152], [-4.785, 2.988, 10.154], [-1.592, 2.661, 10.025], [-3.364, 5.64, 10.023], [0.1, 5.686, 10.027], [1.414, 2.76, 10.15], [3.24, 5.599, 10.243], [-3.047, 3.801, 10.738], [-1.653, 6.331, 10.736], [-6.479, 3.729, 10.699], [-0.159, 3.857, 10.741], [1.652, 6.665, 10.844], [3.111, 3.69, 10.838], [-1.521, 0.83, 10.845], [-1.62, 4.66, 12.306], [-0.913, 0.588, 12.915], [2.597, 3.283, 12.907], [1.552, 7.3, 12.916], [-3.986, 4.106, 13.93], [-0.918, 6.971, 13.932], [0.041, 2.889, 13.942], [3.24, 5.592, 14.17], [-3.222, 6.461, 15.532], [-2.407, 2.371, 15.552], [0.751, 5.122, 15.557], [-6.479, 3.752, 15.623], [-0.046, 2.808, 16.972], [-4.042, 4.209, 16.968], [3.224, 5.576, 16.967], [-0.806, 6.992, 16.918], [2.42, 3.198, 18.384], [-1.653, 4.663, 18.44], [5.682, 6.046, 18.374], [1.647, 7.508, 18.36], [0.047, 2.688, 19.856], [-4.069, 4.203, 19.984], [3.278, 5.522, 19.757], [-0.786, 7.054, 19.753]]}, "structure_relaxed_in_r2scan": {"lattice_angstrom": [[6.478, 5.61, 0.0], [-8.097, 2.805, 0.0], [0.782, -3.492, 37.471]], "species": ["Sn", "Sn", "Sn", "Sn", "Au", "Au", "Au", "Au", "Au", "Sn", "Sn", "Sn", "Sn", "O", "Zn", "Zn", "Zn", "Zn", "Zn", "Zn", "Zn", "O", "O", "O", "O", "O", "O", "Zn", "Zn", "Zn", "Zn", "Zn", "Zn", "O", "O", "O", "O", "O", "O", "O", "Zn", "Zn", "Zn", "Zn", "Zn", "Zn", "Zn", "Zn", "O", "O", "O", "O", "O", "O", "O", "Zn", "Zn", "Zn", "Zn", "Zn", "Zn", "Zn", "O", "O", "O", "O", "O", "O", "O", "Zn", "Zn", "Zn", "Zn", "Zn", "Zn", "Zn", "O", "O", "O", "O", "O", "O", "O", "Zn", "Zn", "Zn", "Zn", "Zn", "Zn", "Zn", "O", "O", "O", "O", "O", "O", "O", "Zn", "Zn", "Zn", "Zn", "Zn", "Zn", "Zn", "O", "O", "O", "O", "O", "O", "O", "Zn", "Zn", "Zn", "Zn", "Zn", "Zn", "Zn", "O", "O", "O", "O", "O", "O", "O", "Zn", "Zn", "Zn", "Zn", "Zn", "Zn", "Zn", "O", "O", "O", "O", "O", "O", "O", "Sn", "Sn", "Sn", "Sn", "Au", "Au", "Au", "Au", "Sn", "Sn", "Sn", "Sn", "Au", "Au", "Au", "Au", "Sn", "Sn", "Sn", "Sn", "Au", "Au", "Au", "Au"], "cartesian_positions_angstrom": [[-3.215, 5.858, -16.416], [-6.431, 2.928, -16.324], [-2.437, 1.552, -16.13], [0.864, 4.372, -16.24], [0.099, 1.999, -14.925], [-4.046, 3.518, -14.965], [-0.497, 6.107, -14.619], [3.28, 5.328, -13.383], [-3.17, 5.91, -13.578], [-1.64, 3.609, -13.459], [6.268, 5.425, -13.334], [2.333, 2.419, -13.37], [1.511, 7.31, -13.228], [1.64, 6.547, -10.045], [-3.246, 5.647, -10.939], [1.663, 2.789, -10.788], [6.488, 5.663, -10.744], [-1.644, 2.851, -10.87], [-4.894, 2.827, -10.79], [3.244, 5.647, -10.798], [-0.002, 5.624, -10.415], [-6.478, 3.75, -10.045], [-1.639, 1.006, -10.141], [3.266, 3.783, -10.141], [0.029, 3.72, -10.141], [-3.272, 3.79, -10.172], [-1.647, 6.556, -10.116], [-3.248, 3.767, -8.194], [3.246, 3.754, -8.169], [-1.663, 6.568, -8.116], [-6.47, 3.749, -8.086], [-1.63, 0.964, -8.16], [0.002, 3.714, -8.128], [-4.84, 2.826, -7.488], [3.261, 5.611, -7.496], [-0.015, 5.615, -7.545], [-1.637, 2.828, -7.524], [6.459, 5.63, -7.507], [1.63, 2.827, -7.502], [-3.255, 5.613, -7.505], [1.649, 6.564, -8.063], [-4.852, 2.815, -5.513], [-3.243, 5.612, -5.532], [-1.626, 2.815, -5.543], [-0.007, 5.613, -5.547], [-0.007, 0.01, -5.526], [1.622, 2.818, -5.524], [3.246, 5.611, -5.521], [-6.48, 3.748, -4.908], [3.241, 3.745, -4.899], [-3.235, 3.748, -4.899], [-1.62, 6.551, -4.912], [-1.62, 0.95, -4.904], [-0.004, 3.748, -4.912], [1.614, 6.544, -4.914], [-6.478, 3.74, -2.929], [3.239, 3.74, -2.929], [-3.239, 3.74, -2.929], [-1.619, 6.545, -2.929], [-1.619, 0.935, -2.929], [0.0, 3.74, -2.929], [1.619, 6.545, -2.929], [-4.858, 2.805, -2.296], [-3.239, 5.61, -2.296], [-1.619, 2.805, -2.296], [0.0, 5.61, -2.296], [0.0, 0.0, -2.296], [1.619, 2.805, -2.296], [3.239, 5.61, -2.296], [-4.858, 2.805, -0.316], [-3.239, 5.61, -0.316], [-1.619, 2.805, -0.316], [0.0, 5.61, -0.316], [0.0, 0.0, -0.316], [1.619, 2.805, -0.316], [3.239, 5.61, -0.316], [-6.478, 3.74, 0.316], [3.239, 3.74, 0.316], [-3.239, 3.74, 0.316], [-1.619, 6.545, 0.316], [-1.619, 0.935, 0.316], [0.0, 3.74, 0.316], [1.619, 6.545, 0.316], [-6.478, 3.74, 2.296], [3.239, 3.74, 2.296], [-3.239, 3.74, 2.296], [-1.619, 6.545, 2.296], [-1.619, 0.935, 2.296], [0.0, 3.74, 2.296], [1.619, 6.545, 2.296], [-4.858, 2.805, 2.929], [-3.239, 5.61, 2.929], [-1.619, 2.805, 2.929], [0.0, 5.61, 2.929], [0.0, 0.0, 2.929], [1.619, 2.805, 2.929], [3.239, 5.61, 2.929], [-4.864, 2.808, 4.91], [-3.25, 5.613, 4.908], [-1.622, 2.788, 4.909], [0.011, 5.611, 4.908], [0.009, -0.002, 4.909], [1.616, 2.792, 4.909], [3.238, 5.605, 4.897], [-6.478, 3.736, 5.564], [3.225, 3.745, 5.545], [-3.237, 3.738, 5.519], [-1.62, 6.537, 5.516], [-1.621, 0.915, 5.543], [-0.004, 3.737, 5.516], [1.633, 6.547, 5.542], [-1.619, 0.861, 7.519], [-0.011, 3.742, 7.489], [-6.478, 3.732, 7.56], [1.674, 6.571, 7.518], [-1.626, 6.521, 7.488], [3.181, 3.762, 7.521], [-3.225, 3.736, 7.492], [-1.617, 8.367, 8.158], [-3.28, 5.62, 8.086], [-4.828, 2.818, 8.158], [-1.614, 2.753, 8.08], [0.034, 5.628, 8.079], [1.583, 2.813, 8.161], [3.237, 5.602, 8.268], [-1.493, 8.237, 10.141], [-4.78, 2.984, 10.144], [-1.589, 2.661, 10.028], [-3.365, 5.632, 10.036], [0.095, 5.694, 10.025], [1.414, 2.763, 10.144], [3.239, 5.599, 10.271], [-3.056, 3.786, 10.696], [-1.656, 6.342, 10.708], [-6.478, 3.727, 10.652], [-0.145, 3.858, 10.699], [1.646, 6.668, 10.837], [3.102, 3.685, 10.838], [-1.514, 0.827, 10.832], [-1.594, 4.654, 12.318], [-0.892, 0.593, 12.908], [2.622, 3.268, 12.912], [1.554, 7.307, 12.912], [-3.922, 4.108, 13.915], [-0.898, 6.941, 13.936], [0.059, 2.904, 13.934], [3.264, 5.598, 14.119], [-3.218, 6.46, 15.524], [-2.375, 2.371, 15.572], [0.79, 5.137, 15.534], [-6.443, 3.735, 15.597], [-0.009, 2.814, 16.929], [-4.033, 4.2, 16.95], [3.221, 5.613, 16.905], [-0.837, 6.972, 16.9], [2.406, 3.229, 18.334], [-1.68, 4.63, 18.429], [5.645, 6.09, 18.366], [1.573, 7.511, 18.343], [0.002, 2.731, 19.833], [-4.106, 4.225, 19.946], [3.225, 5.604, 19.699], [-0.9, 7.019, 19.743]]}}, {"contact_face": "(10-10)", "contact_strains_percent": [0.0, -0.8], "area_angstrom2": 72.7, "formula": "Au25O72Sn21Zn72", "electron_barrier_eV": 0.58, "hole_barrier_eV": 1.92, "interface_energy_J_per_m2": 1.01, "rough_electron_barrier_at_the_opposite_face_eV": -0.14, "k_mesh": [6, 2, 1], "largest_force_eV_per_angstrom": 0.086, "relaxation_settled": true, "thickest_mixed_layer_angstrom": 0.0, "contact_atoms": 46, "contact_atoms_over_3.6_angstrom_from_the_semiconductors": 28, "structure_from_the_learned_potential": {"lattice_angstrom": [[4.858, 2.805, 0.0], [-6.478, 11.219, 0.0], [-2.823, 0.863, 37.972]], "species": ["Sn", "Sn", "Sn", "Sn", "Sn", "Sn", "Au", "Au", "Au", "Au", "Au", "Au", "Au", "Zn", "Zn", "Zn", "Zn", "Zn", "Zn", "Zn", "Zn", "O", "O", "O", "O", "O", "O", "O", "O", "Zn", "Zn", "Zn", "Zn", "Zn", "Zn", "Zn", "Zn", "O", "O", "O", "O", "O", "O", "O", "O", "Zn", "Zn", "Zn", "Zn", "Zn", "Zn", "Zn", "Zn", "O", "O", "O", "O", "O", "O", "O", "O", "Zn", "Zn", "Zn", "Zn", "Zn", "Zn", "Zn", "Zn", "O", "O", "O", "O", "O", "O", "O", "O", "Zn", "Zn", "Zn", "Zn", "Zn", "Zn", "Zn", "Zn", "O", "O", "O", "O", "O", "O", "O", "O", "Zn", "Zn", "Zn", "Zn", "Zn", "Zn", "Zn", "Zn", "O", "O", "O", "O", "O", "O", "O", "O", "Zn", "Zn", "Zn", "Zn", "Zn", "Zn", "Zn", "Zn", "O", "O", "O", "O", "O", "O", "O", "O", "Zn", "Zn", "Zn", "Zn", "Zn", "Zn", "Zn", "Zn", "O", "O", "O", "O", "O", "O", "O", "O", "Zn", "Zn", "Zn", "Zn", "Zn", "Zn", "Zn", "Zn", "O", "O", "O", "O", "O", "O", "O", "O", "Sn", "Sn", "Sn", "Au", "Au", "Au", "Au", "Au", "Au", "Sn", "Sn", "Sn", "Sn", "Sn", "Sn", "Au", "Au", "Au", "Au", "Au", "Au", "Sn", "Sn", "Sn", "Sn", "Sn", "Sn", "Au", "Au", "Au", "Au", "Au", "Au"], "cartesian_positions_angstrom": [[-0.568, 12.093, -15.611], [3.682, 4.668, -15.606], [1.522, 8.356, -15.468], [-1.622, 8.469, -14.077], [0.027, 5.588, -14.089], [2.269, 1.323, -14.093], [4.591, 2.665, -13.274], [-4.114, 9.896, -13.134], [0.019, 2.722, -13.13], [-2.352, 4.446, -13.03], [-1.596, 11.063, -13.089], [-3.812, 6.97, -13.04], [2.285, 4.323, -13.085], [0.015, 11.196, -10.868], [3.216, 5.648, -10.865], [1.604, 8.418, -10.824], [1.618, 2.854, -10.837], [-3.202, 11.209, -10.841], [0.016, 0.019, -10.7], [-1.641, 8.441, -10.501], [0.004, 5.591, -10.506], [-4.805, 12.194, -10.2], [-1.596, 12.15, -10.125], [3.238, 3.777, -10.125], [-1.628, 6.548, -10.115], [0.006, 9.344, -10.077], [-3.274, 9.359, -10.084], [1.606, 6.569, -10.077], [-0.02, 3.719, -10.081], [-4.837, 12.172, -8.178], [3.241, 3.751, -8.131], [-1.614, 12.16, -8.132], [0.01, 9.37, -8.076], [1.636, 6.553, -8.077], [-3.27, 9.377, -8.082], [0.002, 3.709, -8.08], [-1.635, 6.542, -8.07], [-0.002, 5.605, -7.532], [-1.631, 8.426, -7.532], [-6.456, 11.238, -7.556], [1.637, 2.802, -7.522], [-3.238, 11.246, -7.521], [-0.01, 11.231, -7.492], [3.237, 5.606, -7.493], [1.615, 8.419, -7.492], [-0.007, 11.231, -5.5], [-3.242, 11.234, -5.524], [1.618, 8.416, -5.494], [-1.624, 8.422, -5.523], [3.242, 5.603, -5.5], [0.001, 5.607, -5.522], [0.006, 0.006, -5.553], [1.627, 2.8, -5.524], [-1.625, 12.169, -4.918], [1.615, 0.936, -4.918], [-0.005, 9.355, -4.916], [-3.237, 9.361, -4.92], [1.618, 6.544, -4.915], [-1.615, 6.552, -4.921], [3.245, 3.733, -4.918], [0.007, 3.74, -4.919], [-1.619, 12.154, -2.929], [1.619, 0.935, -2.929], [0.0, 9.35, -2.929], [-3.239, 9.35, -2.929], [1.619, 6.545, -2.929], [-1.619, 6.545, -2.929], [3.239, 3.74, -2.929], [0.0, 3.74, -2.929], [0.0, 11.219, -2.296], [-3.239, 11.219, -2.296], [1.619, 8.415, -2.296], [-1.619, 8.415, -2.296], [3.239, 5.61, -2.296], [0.0, 5.61, -2.296], [0.0, 0.0, -2.296], [1.619, 2.805, -2.296], [0.0, 11.219, -0.316], [-3.239, 11.219, -0.316], [1.619, 8.415, -0.316], [-1.619, 8.415, -0.316], [3.239, 5.61, -0.316], [0.0, 5.61, -0.316], [0.0, 0.0, -0.316], [1.619, 2.805, -0.316], [-1.619, 12.154, 0.316], [1.619, 0.935, 0.316], [0.0, 9.35, 0.316], [-3.239, 9.35, 0.316], [1.619, 6.545, 0.316], [-1.619, 6.545, 0.316], [3.239, 3.74, 0.316], [0.0, 3.74, 0.316], [-1.619, 12.154, 2.296], [1.619, 0.935, 2.296], [0.0, 9.35, 2.296], [-3.239, 9.35, 2.296], [1.619, 6.545, 2.296], [-1.619, 6.545, 2.296], [3.239, 3.74, 2.296], [0.0, 3.74, 2.296], [0.0, 11.219, 2.929], [-3.239, 11.219, 2.929], [1.619, 8.415, 2.929], [-1.619, 8.415, 2.929], [3.239, 5.61, 2.929], [0.0, 5.61, 2.929], [0.0, 0.0, 2.929], [1.619, 2.805, 2.929], [-0.002, 11.224, 4.91], [-3.266, 11.211, 4.898], [1.646, 8.426, 4.9], [-1.616, 8.409, 4.898], [3.245, 5.6, 4.91], [0.001, 5.61, 4.899], [-0.006, -0.007, 4.909], [1.602, 2.78, 4.898], [-1.643, 12.14, 5.519], [1.608, 0.925, 5.579], [0.01, 9.342, 5.511], [-3.229, 9.346, 5.544], [1.622, 6.552, 5.512], [-1.601, 6.552, 5.577], [3.218, 3.722, 5.52], [0.004, 3.746, 5.545], [0.027, 9.329, 7.467], [1.623, 6.566, 7.468], [0.029, 3.765, 7.516], [-3.196, 9.351, 7.515], [3.162, 3.673, 7.481], [-1.711, 12.11, 7.48], [-4.893, 12.127, 7.567], [-1.558, 6.572, 7.558], [3.245, 5.586, 8.004], [-0.012, 11.225, 7.999], [-1.678, 13.984, 8.092], [-3.205, 5.622, 8.12], [0.061, 5.622, 8.212], [-1.573, 8.451, 8.21], [-3.289, 11.181, 8.25], [1.568, 2.771, 8.249], [-0.136, 11.297, 9.904], [3.25, 5.434, 9.91], [-1.841, 13.883, 10.039], [-3.113, 5.671, 10.072], [0.13, 5.701, 10.213], [-1.468, 8.463, 10.211], [-3.296, 11.114, 10.278], [1.512, 2.795, 10.277], [-1.683, 12.081, 10.699], [3.156, 3.703, 10.704], [-1.518, 6.592, 10.733], [0.17, 9.494, 10.774], [-3.273, 9.153, 10.802], [-0.177, 3.793, 10.804], [-5.027, 12.05, 10.804], [1.841, 6.606, 10.777], [-3.794, 7.806, 12.425], [-1.604, 4.027, 12.427], [-5.662, 11.706, 12.782], [-1.418, 6.661, 13.57], [-1.092, 11.823, 13.634], [3.206, 4.375, 13.667], [1.008, 8.059, 13.886], [-3.512, 10.474, 13.954], [0.83, 2.951, 13.979], [-3.269, 13.07, 14.991], [0.861, 5.511, 14.956], [-1.279, 9.218, 14.919], [-2.537, 5.999, 16.228], [-4.8, 9.685, 16.293], [-0.492, 2.218, 16.324], [-0.046, 9.92, 17.409], [4.281, 2.454, 17.573], [2.096, 6.23, 17.451], [-2.459, 8.529, 17.457], [1.857, 1.062, 17.444], [-0.314, 4.823, 17.513], [-0.152, 7.403, 18.763], [-2.349, 11.075, 18.754], [1.953, 3.627, 18.744], [-3.722, 7.822, 19.937], [0.643, 0.346, 20.035], [-1.559, 4.116, 20.01], [-1.089, 11.769, 21.301], [3.188, 4.356, 21.236], [1.023, 8.13, 21.32], [-3.565, 10.363, 21.251], [0.748, 2.92, 21.268], [-1.439, 6.697, 21.226]]}, "structure_relaxed_in_r2scan": {"lattice_angstrom": [[4.858, 2.805, 0.0], [-6.478, 11.219, 0.0], [-2.834, 0.837, 37.994]], "species": ["Sn", "Sn", "Sn", "Sn", "Sn", "Sn", "Au", "Au", "Au", "Au", "Au", "Au", "Au", "Zn", "Zn", "Zn", "Zn", "Zn", "Zn", "Zn", "Zn", "O", "O", "O", "O", "O", "O", "O", "O", "Zn", "Zn", "Zn", "Zn", "Zn", "Zn", "Zn", "Zn", "O", "O", "O", "O", "O", "O", "O", "O", "Zn", "Zn", "Zn", "Zn", "Zn", "Zn", "Zn", "Zn", "O", "O", "O", "O", "O", "O", "O", "O", "Zn", "Zn", "Zn", "Zn", "Zn", "Zn", "Zn", "Zn", "O", "O", "O", "O", "O", "O", "O", "O", "Zn", "Zn", "Zn", "Zn", "Zn", "Zn", "Zn", "Zn", "O", "O", "O", "O", "O", "O", "O", "O", "Zn", "Zn", "Zn", "Zn", "Zn", "Zn", "Zn", "Zn", "O", "O", "O", "O", "O", "O", "O", "O", "Zn", "Zn", "Zn", "Zn", "Zn", "Zn", "Zn", "Zn", "O", "O", "O", "O", "O", "O", "O", "O", "Zn", "Zn", "Zn", "Zn", "Zn", "Zn", "Zn", "Zn", "O", "O", "O", "O", "O", "O", "O", "O", "Zn", "Zn", "Zn", "Zn", "Zn", "Zn", "Zn", "Zn", "O", "O", "O", "O", "O", "O", "O", "O", "Sn", "Sn", "Sn", "Au", "Au", "Au", "Au", "Au", "Au", "Sn", "Sn", "Sn", "Sn", "Sn", "Sn", "Au", "Au", "Au", "Au", "Au", "Au", "Sn", "Sn", "Sn", "Sn", "Sn", "Sn", "Au", "Au", "Au", "Au", "Au", "Au"], "cartesian_positions_angstrom": [[-0.579, 12.099, -15.629], [3.692, 4.681, -15.643], [1.581, 8.393, -15.546], [-1.535, 8.419, -14.1], [0.044, 5.697, -14.086], [2.192, 1.266, -14.077], [4.512, 2.607, -13.275], [-4.099, 9.853, -13.128], [0.001, 2.74, -13.147], [-2.315, 4.487, -13.027], [-1.576, 11.012, -13.111], [-3.749, 6.977, -13.027], [2.264, 4.35, -13.11], [0.009, 11.188, -10.892], [3.222, 5.643, -10.898], [1.594, 8.4, -10.833], [1.616, 2.86, -10.87], [-3.183, 11.192, -10.874], [0.015, 0.011, -10.725], [-1.652, 8.43, -10.57], [-0.008, 5.581, -10.593], [-4.797, 12.188, -10.227], [-1.595, 12.148, -10.122], [3.237, 3.771, -10.134], [-1.63, 6.541, -10.121], [-0.009, 9.332, -10.086], [-3.276, 9.348, -10.085], [1.598, 6.543, -10.091], [-0.017, 3.718, -10.089], [-4.833, 12.17, -8.223], [3.236, 3.75, -8.164], [-1.614, 12.152, -8.156], [0.006, 9.362, -8.111], [1.63, 6.544, -8.116], [-3.271, 9.368, -8.109], [-0.0, 3.709, -8.113], [-1.632, 6.538, -8.109], [-0.005, 5.6, -7.517], [-1.633, 8.417, -7.518], [-6.454, 11.238, -7.558], [1.634, 2.795, -7.52], [-3.243, 11.24, -7.516], [-0.011, 11.221, -7.483], [3.234, 5.603, -7.488], [1.616, 8.412, -7.491], [-0.006, 11.228, -5.512], [-3.242, 11.234, -5.538], [1.62, 8.415, -5.514], [-1.623, 8.42, -5.534], [3.243, 5.602, -5.516], [0.002, 5.606, -5.534], [0.009, 0.008, -5.573], [1.629, 2.798, -5.542], [-1.624, 12.17, -4.909], [1.615, 0.935, -4.907], [-0.003, 9.351, -4.905], [-3.236, 9.36, -4.908], [1.62, 6.542, -4.905], [-1.615, 6.548, -4.909], [3.247, 3.731, -4.91], [0.009, 3.738, -4.909], [-1.619, 12.154, -2.929], [1.619, 0.935, -2.929], [0.0, 9.35, -2.929], [-3.239, 9.35, -2.929], [1.619, 6.545, -2.929], [-1.619, 6.545, -2.929], [3.239, 3.74, -2.929], [0.0, 3.74, -2.929], [0.0, 11.219, -2.296], [-3.239, 11.219, -2.296], [1.619, 8.415, -2.296], [-1.619, 8.415, -2.296], [3.239, 5.61, -2.296], [0.0, 5.61, -2.296], [0.0, 0.0, -2.296], [1.619, 2.805, -2.296], [0.0, 11.219, -0.316], [-3.239, 11.219, -0.316], [1.619, 8.415, -0.316], [-1.619, 8.415, -0.316], [3.239, 5.61, -0.316], [0.0, 5.61, -0.316], [0.0, 0.0, -0.316], [1.619, 2.805, -0.316], [-1.619, 12.154, 0.316], [1.619, 0.935, 0.316], [0.0, 9.35, 0.316], [-3.239, 9.35, 0.316], [1.619, 6.545, 0.316], [-1.619, 6.545, 0.316], [3.239, 3.74, 0.316], [0.0, 3.74, 0.316], [-1.619, 12.154, 2.296], [1.619, 0.935, 2.296], [0.0, 9.35, 2.296], [-3.239, 9.35, 2.296], [1.619, 6.545, 2.296], [-1.619, 6.545, 2.296], [3.239, 3.74, 2.296], [0.0, 3.74, 2.296], [0.0, 11.219, 2.929], [-3.239, 11.219, 2.929], [1.619, 8.415, 2.929], [-1.619, 8.415, 2.929], [3.239, 5.61, 2.929], [0.0, 5.61, 2.929], [0.0, 0.0, 2.929], [1.619, 2.805, 2.929], [-0.002, 11.227, 4.919], [-3.263, 11.213, 4.903], [1.65, 8.433, 4.91], [-1.613, 8.41, 4.908], [3.244, 5.605, 4.92], [-0.002, 5.618, 4.907], [-0.008, -0.006, 4.922], [1.602, 2.786, 4.904], [-1.641, 12.14, 5.512], [1.61, 0.929, 5.559], [0.012, 9.345, 5.502], [-3.227, 9.347, 5.532], [1.62, 6.558, 5.5], [-1.601, 6.556, 5.582], [3.216, 3.727, 5.51], [0.004, 3.752, 5.53], [0.024, 9.335, 7.473], [1.616, 6.574, 7.471], [0.022, 3.773, 7.515], [-3.202, 9.355, 7.517], [3.152, 3.683, 7.489], [-1.712, 12.106, 7.492], [-4.892, 12.134, 7.562], [-1.562, 6.581, 7.587], [3.238, 5.598, 7.986], [-0.011, 11.227, 7.996], [-1.679, 13.989, 8.048], [-3.212, 5.627, 8.115], [0.059, 5.624, 8.201], [-1.58, 8.464, 8.202], [-3.298, 11.182, 8.234], [1.557, 2.773, 8.224], [-0.122, 11.306, 9.912], [3.243, 5.465, 9.903], [-1.841, 13.898, 10.003], [-3.118, 5.676, 10.081], [0.131, 5.711, 10.225], [-1.47, 8.487, 10.223], [-3.301, 11.128, 10.291], [1.502, 2.805, 10.279], [-1.688, 12.097, 10.638], [3.15, 3.712, 10.624], [-1.52, 6.611, 10.671], [0.17, 9.507, 10.782], [-3.276, 9.164, 10.809], [-0.182, 3.804, 10.79], [-5.031, 12.063, 10.776], [1.837, 6.615, 10.778], [-3.786, 7.801, 12.44], [-1.595, 4.024, 12.438], [-5.689, 11.701, 12.747], [-1.441, 6.624, 13.619], [-1.032, 11.804, 13.752], [3.215, 4.4, 13.724], [0.998, 8.054, 13.858], [-3.503, 10.493, 13.873], [0.837, 2.947, 13.92], [-3.267, 13.073, 14.97], [0.845, 5.502, 14.918], [-1.316, 9.176, 14.881], [-2.553, 5.997, 16.264], [-4.77, 9.693, 16.326], [-0.486, 2.21, 16.342], [-0.058, 9.909, 17.398], [4.295, 2.458, 17.599], [2.079, 6.215, 17.472], [-2.458, 8.54, 17.46], [1.892, 1.066, 17.462], [-0.313, 4.818, 17.517], [-0.167, 7.408, 18.763], [-2.317, 11.082, 18.763], [1.959, 3.625, 18.748], [-3.723, 7.812, 19.941], [0.685, 0.349, 20.052], [-1.567, 4.107, 20.021], [-1.08, 11.794, 21.309], [3.208, 4.325, 21.222], [1.055, 8.119, 21.329], [-3.534, 10.338, 21.262], [0.734, 2.925, 21.29], [-1.431, 6.704, 21.228]]}}], "notes_on_the_results": {"notes": ["at electron barriers under 0.37 eV the Fermi level is inside r²SCAN's own conduction band, whose electrons may hold the barrier up", "the search could add or remove atoms at the chemical potentials given, as if from a reservoir, and the interface energy includes what that gained; had the two crystals been their only source, with pure elements left over, the same cells would give 1.01 J/m², or less if those elements reacted in turn"]}, "run_times": ["structure search with the learned potential PET-MAD, 2 runs (163 to 190 atoms): 840 to 1,178 s each on 16 vCPUs (AMD EPYC).", "r²SCAN relaxation in our DFT code, 2 runs (163 to 190 atoms): 238 to 369 s each on 16 vCPUs (Intel Xeon).", "r²SCAN single point in our DFT code (163 atoms): 1,440 s on 16 vCPUs (Intel Xeon).", "r²SCAN single point in our DFT code (190 atoms): 367 s on 16 vCPUs (Intel Xeon)."]}